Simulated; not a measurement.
{"formula": "ScNiRu2C", "space_group": "P4/mmm", "property": "Mössbauer parameters", "of": {"nucleus": "99Ru"}, "method": {"name": "r²SCAN", "program": "dft", "known_error": "In our tests its isomer shifts missed 11 measured ones by 0.06 mm/s on average, of a range of 1.9."}, "notes": ["The parameters are for atoms at rest. Velocities are for the γ ray of 89.4 keV. The coupling is eQVzz, for the excited level's tabulated quadrupole moment Q of +231 mb (Stone, IAEA, INDC(NDS)-0833, 2021).", "The hyperfine field rests on the calculated magnetic order, leaves out its orbital and dipolar parts, which can be as large, and isn't given as a value. In our tests on two oxides, with parallel spins, it was 0.9 and 2.9 times the measured one.", "The isomer shift is against Ru metal, from the density at the nucleus by a straight line that is fitted to the measured shifts of 11 sites. Four of those are complex ions, which we calculated in salts of our own choice. We haven't compared this nucleus's calculated couplings with measured ones.", "The gradients are those of the magnetic state, whose order, uneven filling of the orbitals or slight distortion can give a site a gradient or an asymmetry that the structure's symmetry forbids."], "caution": "The crystal's structure or ground state is in some doubt; see the notes after the results.", "values": {"sites": {"Ru": {"isomer_shift_mm_per_s": -0.31, "quadrupole_coupling_mm_per_s": 0.61, "Vzz_1e21_V_per_m2": 7.93, "asymmetry": 0.48, "Vzz_axis": "along c", "contact_hyperfine_field_T": null}}}, "structure": {"cell": {"a": 4.085, "c": 3.791}, "sites": [["Sc", "1a", 0, 0, 0], ["Ni", "1c", 0.5, 0.5, 0], ["Ru", "2e", 0, 0.5, 0.5], ["C", "1d", 0.5, 0.5, 0.5]], "relaxed_in": "r²SCAN", "starting_structure": "a calculated one from the Alexandria database"}, "ground_state": {"method": "r²SCAN", "program": "dft", "energy_above_hull_meV_per_atom": 0, "magnetic_order": "ferromagnetic"}, "notes_on_the_results": {"notes": ["At Ru the calculation gives a contact hyperfine field of −10.7 T, counted as positive along the crystal's net spin moment.", "By Löwdin's projections, Ru's d orbitals hold 7.36 electrons, and dxy + dx²−y² − (dxz + dyz)/2 − dz² is −0.27, with z along the axis of Vzz. These counts move charge from anions to cations, so they compare only between sites with like neighbours, and to about 0.03 electron. A positive imbalance makes Vzz more positive, but uneven p orbitals, which aren't counted, often outweigh it.", "The remaining notes are on the crystal's structure and ground state.", "DFT often gives a metal weak moments that the real one lacks, so this one's may not be real."]}, "run_times": {"this_property": ["r²SCAN single point with electric field gradients (5 atoms, 5,880 k-points, spin-polarised): 34 s on 16 vCPUs (AMD EPYC).", "r²SCAN single point with electric field gradients (5 atoms, 2,816 k-points, spin-polarised): 49 s on 4 vCPUs (AMD EPYC).", "r²SCAN single point (5 atoms, 1,296 k-points, spin-polarised): 33 s on 4 vCPUs (AMD EPYC).", "Together these used 15 vCPU-minutes."]}}